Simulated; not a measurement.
{"formula": "Pu3Pb", "space_group": "Pm-3m", "property": "orbital make-up of the electronic states", "method": {"name": "r²SCAN, with Löwdin's projections of the states", "program": "our DFT code", "known_error": "In our tests on 61 crystals, our DFT code and VASP agreed within 0.05 eV on a centre and 1 point on a share nine times in ten, but another choice of orbitals often changes a share by 10 to 60% of itself, and typically moves a centre by 0.1 eV, or by 0.3 for an early metal's d and 0.7 for a metal's p."}, "notes": ["Our DFT code projects the states on free atoms' orbitals, made orthogonal by Löwdin's method, and our own script averages over energy, so counts and shares are approximate.", "A shell's centre is the mean energy of the middle 80% of its filled states, over all its element's atoms, and its marks are the means around their 10% and 90% points. Its count includes its share of the bonds, so a formally empty shell has one too.", "Energies are from the Fermi level, and states are counted down to −12 eV, or −17 for Pu 6d, Pb 6s and Pb 6p. A shell may have gaps between its marks, so its centre is a mean and needn't be a level. Weight in a distant band can pull a mark far out, and the centre too.", "In reality the 5f states of Pu are much changed by spin–orbit coupling and by correlation, which are left out, so their figures are only a rough guide.", "Densities of states are of both spins, and are converged to about 5%, except beside narrow peaks and in dips. Those at the Fermi level are averaged over about 0.1 eV, so beside a steep edge they take in its tail.", "The rest of the states lies in shells that aren't named, such as most elements' outer s, or in no orbital, as between the atoms. Most metals' empty p shells aren't projected on, so their neighbours' counts and shares take in part of that weight.", "The d shell of Pu is wide enough to take in part of the neighbours' states, so its weight in the filled states and at the Fermi level can be too high.", "These states are calculated without spin–orbit coupling, which would split Pb 6p.", "The remaining notes are on the crystal's structure and ground state.", "A partly filled 5f shell has several states in r²SCAN, and a calculation can end in one that is up to 0.1 eV per atom above the lowest, with another gap and another ranking of the magnetic orders. In our tests, r²SCAN's volumes for metals with moments on plutonium ran from 6% too small to 10% too large.", "The ground state's moments on plutonium are the spins alone, without the orbital moments that spin–orbit coupling brings. The real moments on plutonium, and their order, may be quite different, and in many such metals they vanish.", "DFT can miss strong correlation in the 5f bands of plutonium, so the real states at the Fermi level may be quite different.", "r²SCAN can give a metal moments that are too large, or that the real one lacks, and can choose the wrong order."], "caution": "The crystal's structure or ground state is in some doubt; see the notes after the results.", "values": {"filled_shells": {"Pu 6d": {"electrons_per_atom": 2.1, "centre_eV": -1.98, "lower_mark_eV": -5.7, "upper_mark_eV": -0.7}, "Pu 5f": {"electrons_per_atom": 5.4, "centre_eV": -1.22, "lower_mark_eV": -1.9, "upper_mark_eV": -0.6}, "Pb 6s": {"electrons_per_atom": 1.2, "centre_eV": -8.89, "lower_mark_eV": -9.3, "upper_mark_eV": -7.6}, "Pb 6p": {"electrons_per_atom": 2.4, "centre_eV": -2.17, "lower_mark_eV": -3.6, "upper_mark_eV": -1.2}}, "states_at_the_fermi_level_per_eV_per_atom": null, "mean_states_per_eV_per_atom_in_ranges_from_the_fermi_level": {"−1.5 to 0 eV": 2.49, "−0.3 to 0 eV": 0.71, "0 to 0.3 eV": 2.61, "0 to 1.5 eV": 1.67}, "shares_at_the_fermi_level_percent": {"Pu 5f": 88, "Pu 6d": 9, "Pb 6p": 1, "the rest": 2}, "states_at_the_fermi_level_per_eV_per_atom_of_its_element": null}, "structure": {"cell": {"a": 4.816}, "sites": [["Pu", "3c", 0, 0.5, 0.5], ["Pb", "1a", 0, 0, 0]], "relaxed_in": "r²SCAN", "starting_structure": "a measured one from the Crystallography Open Database"}, "ground_state": {"method": "r²SCAN", "program": "our DFT code", "energy_above_hull_meV_per_atom": 0, "magnetic_order": "ferromagnetic"}, "notes_on_the_results": {"notes": ["No value is given for the states at the Fermi level, since the states vary too steeply with energy there for an average to describe them.", "Within 1.5 eV of the Fermi level the density of states, per eV and atom and averaged over about 0.1 eV, is highest (4.63) at −0.95 eV. It stays above half of that from −1.88 to −0.73 eV, which reaches beyond those 1.5 eV. Within 1.5 eV of the Fermi level it is lowest (0.44) at −0.25 eV.", "The remaining notes are on the crystal's structure and ground state.", "Its volume ends 5% larger than in the measured structure from which it began, which is beyond the usual error."]}, "run_times": {"this_property": ["Our DFT code, r²SCAN single point with density of states (4 atoms, 8×8×8 k-mesh, 14×14×14 k-mesh for the density of states, spin-polarised): 40 s on 4 vCPUs (AMD EPYC)."]}}